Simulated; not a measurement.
{"material": "amorphous Hf₀.₉Ba₀.₁O₁.₉ on Si", "family": "amorphous insulators on silicon, germanium and other cubic channels", "design": {"channel": "Si", "host": "Hf", "guest": "Ba", "share": 0.1, "nitrogen": 0}, "what": "one periodic stack of amorphous Hf₀.₉Ba₀.₁O₁.₉ and Si(001), with two interfaces", "formula": "Ba4Hf34O88Si88", "method": "A stack is periodic, with two abrupt interfaces on Si(001), and has no native oxide, interlayer, hydrogen or fixed charge. The insulator has just enough extra anions to take the electrons of the faces' cut bonds. The insulator was melted and quenched between the faces by the learned potential PET-MAD, with every mass set to 25 u, under restraints that keep the channel whole, its back bonds free of anions, the anions apart and the film unpolarised. Then r²SCAN relaxed it for up to about eight steps at one k-point, with the channel's inner planes held, and lined up the two sides by the potentials at their atoms. The insulator's edges are medians over 6 cells of the glass alone, which PET-MAD quenched and r²SCAN relaxed. They are from PBE0 with 1/ε∞ of exact exchange, in one snapshot of PET-MAD's zero-point and 300 K vibrations. The channel's edges are HSE06's at r²SCAN's lattice, with the valence edge raised as spin–orbit coupling raises r²SCAN's. The code is our DFT code, but for the channel's lattice and spin–orbit shift and the glass's ε∞, which are VASP's.", "check_against_measurements": {"summary": "This method failed its check, against internal photoemission from one group on 12 channels and photoemission from seven groups on silicon. Between channels, a change in the insulator's conduction edge over the channel's valence edge was 0.68 eV off (root mean square), where 0.5 was allowed and predicting no change gives 0.70. A change of insulator was 0.69 eV off for electrons, against 0.64, and 0.87 for holes, against 0.92. Without silica, both were about twice as far off as predicting no change. Against internal photoemission, the conduction edges of insulators other than silica lay 0.5 eV too low on silicon, on average, and 0.5 eV too high on germanium. Barriers for holes were 0.7 eV too high on average, and Al₂O₃'s and HfO₂'s on silicon 0.9 to 2.3 eV too high. Nine of the alloy channels weren't compared, SiGe among them. The channel's gap, which the barrier for electrons subtracts, is unchecked, as are the density, the permittivity and the bonds.", "properties": {}}, "caveats": ["The potential feels no long-range field, and it sets where the ions near the interface end up, and so the interface's dipole. Melting eight pairs again in r²SCAN moved their mean barriers by up to 0.7 eV, and the standard errors leave that out.", "A stack has a gap if r²SCAN gives it over 0.3 eV at its one k-point. The others are averaged in, and the mean is unsound if they are the majority.", "By our own rule, a cell is partly crystallised if its cations' strongest Bragg peak is over half a perfect crystal's. Glassy ones have 0.15 to 0.4 of it, and some lie between.", "The hybrid's gaps of these glasses can miss those of real films by about 2 eV either way. Silica's is 9.9 eV against a measured 8.9 (Afanas'ev and Stesmans, 2000)."], "against_photoemission": "This very pair wasn't compared. In the check's HfO₂ on Si, the insulator's conduction edge over the channel's valence edge is 0.65 eV below the median of 3 series of measurements (whose values span 0.1 eV), and the barrier for holes is 1.12 eV above the median of 6 series of measurements (whose values span 0.6 eV). In the check's Hf₀.₉Si₀.₁O₂ on Si, the insulator's conduction edge over the channel's valence edge is 0.25 eV below one group's measured value, and the barrier for holes is 0.63 eV above one group's measured value. This design may miss by another amount.", "this_stack": {"electron_barrier_ev": 2.266, "hole_barrier_ev": 2.672, "r2scan_gap_at_one_k_point_ev": 0.308}, "mean_of_all_stacks": {"electron_barrier_ev": 1.687, "hole_barrier_ev": 3.251, "percent_with_a_gap": 100.0}, "partly_crystallised": false, "strongest_bragg_peak_of_the_cations": 0.239, "mean_atom_of_the_channel_faces": {"bonds_to_insulator_anions": 1.875, "bonds_to_insulator_cations": 0.0, "bonds_along_the_face": 0.125, "share_with_under_four_bonds": 0.0}, "largest_force_left_ev_angstrom": 0.112, "quench_ps": 13.8, "structure_from_learned_potential": {"lattice_angstrom": [[10.88, 0.0, 0.0], [0.0, 10.88, 0.0], [0.0, 0.0, 31.154]], "sites_fractional": [["Si", 0.971, 0.9785, 0.4281], ["Si", 0.2925, 0.2984, 0.4345], ["Si", 0.9769, 0.4869, 0.4439], ["Si", 0.2691, 0.7669, 0.4396], ["Si", 0.4805, 0.9762, 0.435], ["Si", 0.7653, 0.2749, 0.4436], ["Si", 0.4541, 0.4621, 0.4373], ["Si", 0.7613, 0.7751, 0.4385], ["Si", 0.1222, 0.3815, 0.3962], ["Si", 0.373, 0.1275, 0.3943], ["Si", 0.1254, 0.8686, 0.3925], ["Si", 0.3702, 0.6217, 0.3934], ["Si", 0.6207, 0.375, 0.3965], ["Si", 0.8635, 0.1325, 0.3925], ["Si", 0.6228, 0.8731, 0.3905], ["Si", 0.8706, 0.6251, 0.3962], ["Si", 0.0009, 0.2516, 0.3508], ["Si", 0.2482, 0.001, 0.35], ["Si", 0.9984, 0.7434, 0.35], ["Si", 0.2445, 0.5009, 0.3494], ["Si", 0.5026, 0.248, 0.3503], ["Si", 0.7458, 0.0023, 0.3485], ["Si", 0.4976, 0.7451, 0.3491], ["Si", 0.7467, 0.4999, 0.3514], ["Si", 0.125, 0.125, 0.3056], ["Si", 0.375, 0.375, 0.3056], ["Si", 0.125, 0.625, 0.3056], ["Si", 0.375, 0.875, 0.3056], ["Si", 0.625, 0.125, 0.3056], ["Si", 0.875, 0.375, 0.3056], ["Si", 0.625, 0.625, 0.3056], ["Si", 0.875, 0.875, 0.3056], ["Si", 0.0, 0.0, 0.2619], ["Si", 0.25, 0.25, 0.2619], ["Si", 0.0, 0.5, 0.2619], ["Si", 0.25, 0.75, 0.2619], ["Si", 0.5, 0.0, 0.2619], ["Si", 0.75, 0.25, 0.2619], ["Si", 0.5, 0.5, 0.2619], ["Si", 0.75, 0.75, 0.2619], ["Si", 0.125, 0.375, 0.2183], ["Si", 0.375, 0.125, 0.2183], ["Si", 0.125, 0.875, 0.2183], ["Si", 0.375, 0.625, 0.2183], ["Si", 0.625, 0.375, 0.2183], ["Si", 0.875, 0.125, 0.2183], ["Si", 0.625, 0.875, 0.2183], ["Si", 0.875, 0.625, 0.2183], ["Si", 0.0, 0.25, 0.1746], ["Si", 0.25, 0.0, 0.1746], ["Si", 0.0, 0.75, 0.1746], ["Si", 0.25, 0.5, 0.1746], ["Si", 0.5, 0.25, 0.1746], ["Si", 0.75, 0.0, 0.1746], ["Si", 0.5, 0.75, 0.1746], ["Si", 0.75, 0.5, 0.1746], ["Si", 0.125, 0.125, 0.131], ["Si", 0.375, 0.375, 0.131], ["Si", 0.125, 0.625, 0.131], ["Si", 0.375, 0.875, 0.131], ["Si", 0.625, 0.125, 0.131], ["Si", 0.875, 0.375, 0.131], ["Si", 0.625, 0.625, 0.131], ["Si", 0.875, 0.875, 0.131], ["Si", 0.9971, 0.0014, 0.0892], ["Si", 0.2501, 0.2551, 0.0867], ["Si", 0.9927, 0.5039, 0.0856], ["Si", 0.2567, 0.7453, 0.0872], ["Si", 0.498, 0.9972, 0.0858], ["Si", 0.7514, 0.2531, 0.0884], ["Si", 0.4988, 0.497, 0.0864], ["Si", 0.7493, 0.7499, 0.0841], ["Si", 0.1183, 0.3774, 0.0439], ["Si", 0.3748, 0.1288, 0.0429], ["Si", 0.131, 0.8815, 0.0491], ["Si", 0.3712, 0.6119, 0.0404], ["Si", 0.6299, 0.3753, 0.0434], ["Si", 0.8735, 0.127, 0.0461], ["Si", 0.6162, 0.8683, 0.0397], ["Si", 0.8731, 0.6272, 0.0364], ["Si", 0.0148, 0.2316, 0.0016], ["Si", 0.2232, 0.0277, 0.0024], ["Si", 0.0331, 0.7458, 0.0031], ["Si", 0.2158, 0.5128, 0.9958], ["Si", 0.5327, 0.2211, 0.0024], ["Si", 0.7372, 0.015, 0.0034], ["Si", 0.5035, 0.721, 0.9946], ["Si", 0.7191, 0.5188, 0.994], ["Hf", 0.8467, 0.0016, 0.6139], ["O", 0.6403, 0.0508, 0.7433], ["O", 0.2118, 0.277, 0.673], ["O", 0.6712, 0.2876, 0.7078], ["Hf", 0.3541, 0.703, 0.6328], ["O", 0.7442, 0.8412, 0.6214], ["O", 0.9339, 0.2855, 0.7084], ["O", 0.0961, 0.8479, 0.8824], ["O", 0.8207, 0.4895, 0.8491], ["O", 0.4953, 0.2787, 0.9558], ["O", 0.5111, 0.2689, 0.8634], ["Hf", 0.0876, 0.6858, 0.5317], ["O", 0.7576, 0.267, 0.8879], ["O", 0.3727, 0.4492, 0.7707], ["Hf", 0.2171, 0.8066, 0.9297], ["O", 0.1449, 0.6499, 0.9866], ["Ba", 0.8717, 0.3494, 0.5559], ["O", 0.038, 0.053, 0.4658], ["Hf", 0.241, 0.2128, 0.5426], ["O", 0.8274, 0.9712, 0.8046], ["O", 0.0328, 0.8494, 0.5267], ["O", 0.1828, 0.0305, 0.5603], ["O", 0.9702, 0.0821, 0.881], ["Ba", 0.4888, 0.0194, 0.9008], ["O", 0.3761, 0.9651, 0.7103], ["Hf", 0.1139, 0.6374, 0.7007], ["O", 0.5924, 0.973, 0.5664], ["O", 0.0253, 0.5492, 0.4875], ["O", 0.0232, 0.5092, 0.7322], ["O", 0.6291, 0.1115, 0.9853], ["Hf", 0.3409, 0.135, 0.6851], ["O", 0.4202, 0.1714, 0.5404], ["Hf", 0.9266, 0.6433, 0.8577], ["O", 0.3453, 0.6692, 0.8263], ["O", 0.6029, 0.3739, 0.7881], ["Hf", 0.0146, 0.0366, 0.5277], ["O", 0.7038, 0.0762, 0.6466], ["O", 0.4116, 0.5521, 0.6036], ["O", 0.652, 0.2453, 0.5766], ["Hf", 0.6387, 0.2503, 0.6391], ["O", 0.6923, 0.728, 0.4795], ["O", 0.2566, 0.5572, 0.6677], ["O", 0.0326, 0.803, 0.7123], ["Hf", 0.4956, 0.9546, 0.7625], ["O", 0.7898, 0.3613, 0.6392], ["O", 0.8502, 0.7892, 0.8852], ["Hf", 0.2038, 0.9016, 0.7312], ["O", 0.097, 0.6242, 0.8371], ["O", 0.2428, 0.6993, 0.7469], ["O", 0.1148, 0.1246, 0.9875], ["Hf", 0.5976, 0.3515, 0.9107], ["O", 0.8215, 0.9645, 0.965], ["Ba", 0.1067, 0.3439, 0.7835], ["O", 0.038, 0.3545, 0.8694], ["O", 0.7127, 0.2257, 0.4885], ["Hf", 0.1646, 0.4864, 0.89], ["O", 0.5291, 0.7778, 0.7494], ["Hf", 0.7076, 0.8545, 0.841], ["Hf", 0.5099, 0.3625, 0.7302], ["Hf", 0.8828, 0.7079, 0.6203], ["O", 0.9805, 0.5539, 0.9121], ["O", 0.2223, 0.7963, 0.668], ["O", 0.5229, 0.7644, 0.657], ["O", 0.7586, 0.534, 0.7351], ["Hf", 0.6475, 0.6853, 0.6983], ["O", 0.1953, 0.0394, 0.6531], ["Hf", 0.2008, 0.7984, 0.8279], ["O", 0.955, 0.295, 0.9599], ["O", 0.4292, 0.7557, 0.9507], ["O", 0.5504, 0.5889, 0.8144], ["O", 0.0325, 0.8288, 0.9585], ["Hf", 0.8287, 0.126, 0.8473], ["O", 0.1595, 0.0843, 0.7317], ["Hf", 0.7819, 0.1643, 0.7374], ["O", 0.5499, 0.0262, 0.4762], ["Hf", 0.7149, 0.5269, 0.7969], ["O", 0.2288, 0.7124, 0.4855], ["O", 0.33, 0.8517, 0.8789], ["O", 0.2194, 0.4401, 0.9506], ["O", 0.771, 0.798, 0.7223], ["O", 0.3122, 0.9051, 0.7871], ["O", 0.7404, 0.9976, 0.8829], ["Hf", 0.5528, 0.9399, 0.6254], ["O", 0.4696, 0.336, 0.662], ["Ba", 0.4986, 0.7114, 0.5203], ["O", 0.2503, 0.2665, 0.4824], ["O", 0.0741, 0.8693, 0.787], ["Hf", 0.926, 0.9314, 0.9139], ["O", 0.4739, 0.1027, 0.6421], ["O", 0.9901, 0.8688, 0.6181], ["O", 0.8741, 0.3779, 0.4561], ["Hf", 0.4498, 0.4165, 0.8307], ["O", 0.5054, 0.5002, 0.89], ["O", 0.9859, 0.5836, 0.6552], ["Hf", 0.1804, 0.906, 0.6093], ["O", 0.7971, 0.7031, 0.8096], ["O", 0.378, 0.8734, 0.6045], ["Hf", 0.4428, 0.684, 0.8828], ["Hf", 0.0572, 0.1618, 0.6826], ["O", 0.8697, 0.8796, 0.4467], ["O", 0.2613, 0.6406, 0.9063], ["Hf", 0.5881, 0.1259, 0.5303], ["Hf", 0.3206, 0.4148, 0.6335], ["O", 0.7391, 0.4491, 0.9472], ["O", 0.5922, 0.7779, 0.8828], ["O", 0.9109, 0.0401, 0.7168], ["O", 0.8472, 0.0468, 0.5533], ["O", 0.8443, 0.2254, 0.793], ["O", 0.5586, 0.951, 0.8224], ["O", 0.2758, 0.9646, 0.9589], ["O", 0.381, 0.8675, 0.4501], ["O", 0.4811, 0.5105, 0.4841], ["O", 0.967, 0.1299, 0.6297], ["O", 0.755, 0.6047, 0.6547], ["Hf", 0.899, 0.3828, 0.908], ["Hf", 0.869, 0.4615, 0.6879], ["O", 0.2763, 0.4048, 0.8497], ["O", 0.5161, 0.5552, 0.7168], ["O", 0.9333, 0.6317, 0.5673], ["O", 0.6144, 0.6226, 0.9827], ["O", 0.2013, 0.7201, 0.5839], ["Hf", 0.4086, 0.6387, 0.7651], ["Hf", 0.9055, 0.8834, 0.7512], ["O", 0.2395, 0.3486, 0.5834], ["O", 0.4136, 0.2097, 0.7383], ["O", 0.0516, 0.2152, 0.5354]]}, "structure_after_r2scan": {"lattice_angstrom": [[10.88, 0.0, 0.0], [0.0, 10.88, 0.0], [0.0, 0.0, 31.154]], "sites_fractional": [["Si", 0.9739, 0.9784, 0.4296], ["Si", 0.2988, 0.3008, 0.4356], ["Si", 0.9831, 0.4888, 0.4438], ["Si", 0.2771, 0.7666, 0.4392], ["Si", 0.4851, 0.9792, 0.4359], ["Si", 0.7722, 0.2755, 0.4433], ["Si", 0.4578, 0.4612, 0.4379], ["Si", 0.7639, 0.776, 0.4397], ["Si", 0.1263, 0.3801, 0.3958], ["Si", 0.3747, 0.1292, 0.394], ["Si", 0.128, 0.8683, 0.3935], ["Si", 0.3757, 0.621, 0.3931], ["Si", 0.6238, 0.3754, 0.3968], ["Si", 0.8675, 0.1322, 0.3927], ["Si", 0.6257, 0.8749, 0.3902], ["Si", 0.8737, 0.6262, 0.3955], ["Si", 0.0022, 0.2525, 0.3512], ["Si", 0.2495, 0.0011, 0.3509], ["Si", 0.0006, 0.7457, 0.3502], ["Si", 0.2468, 0.5019, 0.3495], ["Si", 0.5045, 0.2492, 0.3503], ["Si", 0.7485, 0.0038, 0.3487], ["Si", 0.4998, 0.7465, 0.3496], ["Si", 0.7481, 0.5003, 0.3519], ["Si", 0.125, 0.125, 0.3056], ["Si", 0.375, 0.375, 0.3056], ["Si", 0.125, 0.625, 0.3056], ["Si", 0.375, 0.875, 0.3056], ["Si", 0.625, 0.125, 0.3056], ["Si", 0.875, 0.375, 0.3056], ["Si", 0.625, 0.625, 0.3056], ["Si", 0.875, 0.875, 0.3056], ["Si", 0.0, 0.0, 0.2619], ["Si", 0.25, 0.25, 0.2619], ["Si", 0.0, 0.5, 0.2619], ["Si", 0.25, 0.75, 0.2619], ["Si", 0.5, 0.0, 0.2619], ["Si", 0.75, 0.25, 0.2619], ["Si", 0.5, 0.5, 0.2619], ["Si", 0.75, 0.75, 0.2619], ["Si", 0.125, 0.375, 0.2183], ["Si", 0.375, 0.125, 0.2183], ["Si", 0.125, 0.875, 0.2183], ["Si", 0.375, 0.625, 0.2183], ["Si", 0.625, 0.375, 0.2183], ["Si", 0.875, 0.125, 0.2183], ["Si", 0.625, 0.875, 0.2183], ["Si", 0.875, 0.625, 0.2183], ["Si", 0.0, 0.25, 0.1746], ["Si", 0.25, 0.0, 0.1746], ["Si", 0.0, 0.75, 0.1746], ["Si", 0.25, 0.5, 0.1746], ["Si", 0.5, 0.25, 0.1746], ["Si", 0.75, 0.0, 0.1746], ["Si", 0.5, 0.75, 0.1746], ["Si", 0.75, 0.5, 0.1746], ["Si", 0.125, 0.125, 0.131], ["Si", 0.375, 0.375, 0.131], ["Si", 0.125, 0.625, 0.131], ["Si", 0.375, 0.875, 0.131], ["Si", 0.625, 0.125, 0.131], ["Si", 0.875, 0.375, 0.131], ["Si", 0.625, 0.625, 0.131], ["Si", 0.875, 0.875, 0.131], ["Si", 0.9984, 0.0005, 0.0892], ["Si", 0.2522, 0.2522, 0.0866], ["Si", 0.9949, 0.502, 0.0862], ["Si", 0.2565, 0.7452, 0.0874], ["Si", 0.4972, 0.998, 0.0861], ["Si", 0.7522, 0.2524, 0.0884], ["Si", 0.5007, 0.4959, 0.0868], ["Si", 0.7509, 0.7482, 0.085], ["Si", 0.1211, 0.3761, 0.0446], ["Si", 0.3747, 0.1262, 0.0409], ["Si", 0.1309, 0.8796, 0.0486], ["Si", 0.3737, 0.6127, 0.0414], ["Si", 0.6306, 0.3743, 0.043], ["Si", 0.8765, 0.1275, 0.0463], ["Si", 0.6171, 0.8674, 0.0419], ["Si", 0.8753, 0.6249, 0.037], ["Si", 0.0186, 0.2313, 0.002], ["Si", 0.2225, 0.0215, 0.0005], ["Si", 0.0352, 0.7412, 0.0032], ["Si", 0.2218, 0.5115, 0.9976], ["Si", 0.5343, 0.2212, 0.0013], ["Si", 0.7364, 0.0136, 0.0065], ["Si", 0.5101, 0.7207, 0.9973], ["Si", 0.7237, 0.5175, 0.9947], ["Hf", 0.8781, 0.9994, 0.6171], ["O", 0.6837, 0.0453, 0.7411], ["O", 0.2424, 0.2772, 0.6767], ["O", 0.7019, 0.29, 0.7093], ["Hf", 0.3819, 0.7006, 0.634], ["O", 0.7696, 0.841, 0.6225], ["O", 0.9637, 0.2827, 0.708], ["O", 0.0911, 0.8022, 0.8778], ["O", 0.8479, 0.4962, 0.8509], ["O", 0.5059, 0.2753, 0.9533], ["O", 0.5286, 0.2784, 0.8618], ["Hf", 0.1071, 0.6853, 0.5322], ["O", 0.7768, 0.2661, 0.8879], ["O", 0.4029, 0.4543, 0.7706], ["Hf", 0.2119, 0.794, 0.9275], ["O", 0.1491, 0.6474, 0.9863], ["Ba", 0.8848, 0.3529, 0.5549], ["O", 0.0406, 0.0551, 0.4667], ["Hf", 0.2568, 0.2143, 0.5446], ["O", 0.8526, 0.9644, 0.8073], ["O", 0.0526, 0.8477, 0.5253], ["O", 0.2034, 0.0293, 0.5608], ["O", 0.9842, 0.0668, 0.8848], ["Ba", 0.4909, 0.0205, 0.8953], ["O", 0.4076, 0.9643, 0.7109], ["Hf", 0.1402, 0.6346, 0.702], ["O", 0.6128, 0.9732, 0.5661], ["O", 0.0352, 0.5503, 0.4867], ["O", 0.0457, 0.5064, 0.7319], ["O", 0.6317, 0.1103, 0.9872], ["Hf", 0.3732, 0.1361, 0.6871], ["O", 0.4351, 0.1714, 0.5429], ["Hf", 0.9589, 0.6539, 0.8595], ["O", 0.3788, 0.6401, 0.8305], ["O", 0.6311, 0.3825, 0.7901], ["Hf", 0.0343, 0.0358, 0.529], ["O", 0.7342, 0.0765, 0.6472], ["O", 0.4381, 0.5494, 0.6046], ["O", 0.6686, 0.2454, 0.5777], ["Hf", 0.6645, 0.2481, 0.6405], ["O", 0.6938, 0.7255, 0.4798], ["O", 0.2822, 0.5559, 0.6681], ["O", 0.0648, 0.8009, 0.7147], ["Hf", 0.5331, 0.9625, 0.7599], ["O", 0.8176, 0.3567, 0.6388], ["O", 0.8467, 0.7792, 0.8879], ["Hf", 0.2374, 0.8939, 0.7326], ["O", 0.1224, 0.5994, 0.8343], ["O", 0.2624, 0.6815, 0.752], ["O", 0.1163, 0.1225, 0.9874], ["Hf", 0.6152, 0.3495, 0.9101], ["O", 0.8151, 0.9571, 0.9675], ["Ba", 0.1374, 0.3534, 0.7852], ["O", 0.0569, 0.344, 0.8727], ["O", 0.724, 0.2261, 0.4888], ["Hf", 0.1852, 0.4731, 0.8915], ["O", 0.5731, 0.7858, 0.7484], ["Hf", 0.7238, 0.8495, 0.84], ["Hf", 0.5405, 0.3655, 0.7324], ["Hf", 0.9074, 0.7063, 0.6208], ["O", 0.0068, 0.5534, 0.9122], ["O", 0.2543, 0.794, 0.6709], ["O", 0.5507, 0.7629, 0.6568], ["O", 0.7861, 0.5343, 0.7343], ["Hf", 0.6784, 0.6858, 0.6978], ["O", 0.2307, 0.0416, 0.6528], ["Hf", 0.2245, 0.7675, 0.8247], ["O", 0.9609, 0.2982, 0.9607], ["O", 0.4396, 0.7578, 0.9528], ["O", 0.5906, 0.6048, 0.8108], ["O", 0.0298, 0.8213, 0.9578], ["Hf", 0.8509, 0.1217, 0.8487], ["O", 0.1983, 0.077, 0.7325], ["Hf", 0.8194, 0.1672, 0.7372], ["O", 0.5546, 0.0302, 0.4767], ["Hf", 0.7489, 0.5299, 0.797], ["O", 0.2449, 0.7076, 0.4852], ["O", 0.3281, 0.8406, 0.8773], ["O", 0.2336, 0.434, 0.9535], ["O", 0.8099, 0.7956, 0.7191], ["O", 0.3567, 0.8656, 0.7849], ["O", 0.753, 0.9957, 0.8827], ["Hf", 0.5819, 0.9379, 0.6253], ["O", 0.4954, 0.3341, 0.6644], ["Ba", 0.4969, 0.7059, 0.5219], ["O", 0.2647, 0.2695, 0.4842], ["O", 0.1095, 0.8677, 0.7885], ["Hf", 0.9154, 0.9249, 0.9168], ["O", 0.5059, 0.1011, 0.6441], ["O", 0.0195, 0.8643, 0.6196], ["O", 0.8799, 0.3803, 0.4549], ["Hf", 0.4699, 0.4327, 0.8309], ["O", 0.5334, 0.5079, 0.8906], ["O", 0.012, 0.5857, 0.6558], ["Hf", 0.2102, 0.9072, 0.6103], ["O", 0.8366, 0.7084, 0.8081], ["O", 0.404, 0.8713, 0.6053], ["Hf", 0.4584, 0.6834, 0.8894], ["Hf", 0.0907, 0.157, 0.6849], ["O", 0.8715, 0.8803, 0.4479], ["O", 0.2761, 0.6312, 0.9087], ["Hf", 0.6017, 0.1272, 0.5315], ["Hf", 0.3471, 0.4133, 0.6352], ["O", 0.7515, 0.4523, 0.9477], ["O", 0.594, 0.7933, 0.8815], ["O", 0.9484, 0.0382, 0.72], ["O", 0.8717, 0.0439, 0.5569], ["O", 0.8748, 0.2211, 0.7943], ["O", 0.5844, 0.962, 0.8207], ["O", 0.2672, 0.9545, 0.9565], ["O", 0.3855, 0.8705, 0.4496], ["O", 0.4853, 0.5051, 0.4853], ["O", 0.0024, 0.1234, 0.632], ["O", 0.7802, 0.5998, 0.6533], ["Hf", 0.914, 0.3882, 0.9075], ["Hf", 0.8954, 0.4602, 0.6873], ["O", 0.3003, 0.3954, 0.8513], ["O", 0.5416, 0.5622, 0.7177], ["O", 0.9553, 0.6294, 0.5677], ["O", 0.6189, 0.6216, 0.9836], ["O", 0.2263, 0.7215, 0.5833], ["Hf", 0.4456, 0.6531, 0.7667], ["Hf", 0.935, 0.8787, 0.7535], ["O", 0.26, 0.3475, 0.5863], ["O", 0.4557, 0.203, 0.7406], ["O", 0.0686, 0.215, 0.5372]]}, "definitions": "The barrier for holes is the channel's valence edge less the insulator's, and that for electrons is the insulator's conduction edge less the channel's. By our own rule, the glass's valence edge passes over one filled level for every 20 anions, which in oxides usually puts it 0.2 to 0.7 eV under the highest, and with nitrogen can put it further. Its conduction edge passes over up to as many empty levels that are spread over fewer than ten atoms.", "run_times": ["r²SCAN and HSE06 on the channel's crystal in our DFT code (8 atoms): 26 s on 16 vCPUs (Intel Xeon).", "melt, quench and vibrations of the glass with PET-MAD, 6 runs (99 atoms): 970 to 2,578 s each on 4 vCPUs (AMD EPYC, Intel Xeon).", "r²SCAN relaxation of the glass in our DFT code, 6 runs (99 atoms): 268 to 733 s each on 16 vCPUs (Intel Xeon).", "levels of the glass in our DFT code, once with HSE06 and twice with dielectric-dependent PBE0, 6 runs (99 atoms): 452 to 945 s each on 16 vCPUs (AMD EPYC, Intel Xeon).", "melt and quench of the insulator on the channel with PET-MAD, 10 runs (214 atoms): 519 to 1,431 s each on 16 vCPUs (AMD EPYC, Intel Xeon).", "r²SCAN relaxation of the stack in our DFT code, 10 runs (214 atoms): 172 to 521 s each on 16 vCPUs (AMD EPYC, Intel Xeon)."]}